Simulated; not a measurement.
{"formula": "Ta3Mo2", "space_group": "I4/mmm", "property": "Bader charges", "method": {"name": "r²SCAN, with Bader's analysis of the density", "program": "our DFT code", "known_error": "In our tests on over 100 crystals, our DFT code's and VASP's mean charges of an element differed by 0.01 e in the median, and by about 0.3 e at most, in perchlorates, where our DFT code's match a calculation with all the electrons."}, "notes": ["Sites are numbered by element in the order of the structure's list, and are given only where an element's atoms differ by 0.05 e or more.", "A Bader charge is not an oxidation state: in a salt it's usually smaller, and in an alloy it also counts how the atoms share the space.", "Our own script averages the atoms' charges, and gives any maximum of the density on a bond between two like atoms of a non-metal or metalloid to those atoms.", "Electrons between the atoms, as in an electride, count as an atom's unless the density has a maximum there.", "The values leave out spin–orbit coupling."], "structure": {"cell": {"a": 3.229, "c": 16.2}, "sites": [["Ta", "2a", 0, 0, 0], ["Ta", "4e", 0, 0, 0.1953], ["Mo", "4e", 0, 0, 0.4]], "relaxed_in": "r²SCAN", "starting_structure": "a calculated one from the Alexandria database"}, "values": {"mean_charges_e": {"Ta": 0.39, "Mo": -0.59}, "charges_of_unlike_sites_e": {"Ta1": 0.57, "Ta2": 0.31}, "mean_basin_volumes_Å3": {"Ta": 16.3, "Mo": 17.8}}, "ground_state": {"method": "r²SCAN", "program": "our DFT code", "energy_above_hull_meV_per_atom": 1, "magnetic_order": "none"}, "run_times": {"this_property": ["Our DFT code, r²SCAN single point with Bader charges (5 atoms, 1,125 k-points): 19 s on 4 vCPUs (AMD EPYC)."]}}